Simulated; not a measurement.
{"formula": "Ac3GeSe2", "space_group": "Immm", "property": "optical response and colour of a metal", "method": {"name": "r²SCAN+rVV10", "program": "dft", "known_error": "In our tests on 21 metals, its reflectance near 633 nm missed the measured one by 4 percentage points in the median, but by 19 to 28 in copper, TiN and AuAl₂, and in an earlier test by 38 in VN."}, "notes": ["The spectrum is that of independent particles, without local fields or spin–orbit coupling. The free electrons' damping isn't calculated, but taken as 0.1 eV. The transitions between bands are smeared by 0.1 eV, and their lifetimes, which would smooth peaks and dips, are left out.", "A reflectance is a flat surface's at normal incidence, and the colour is that of its mirror reflection in daylight. They and ε are means over polarisations. The film is free-standing and has that mean ε, and the sunlight is AM1.5G. The sphere is far smaller than the wavelength, and a value for a range is a mean over photon energy.", "The lowest plasmon is taken as the first energy at which ε₁ rises through zero with an ε₂ under 2, or under 5 if that zero is sharp. The strongest peak of energy loss can lie far higher. Over 8 eV ε₁ often grazes zero, so the plasmon can be many eV wide, and another zero could have counted. Its energy hasn't been tested against measurement."], "values": {"unscreened_plasma_energy_of_free_electrons_eV": 3.47, "least_unscreened_plasma_energy_over_polarisations_eV": 3.35, "polarisation_of_plasmon_and_onset": "none, as they are those of the mean ε", "lowest_plasmon_eV": 11.91, "interband_onset_eV": null, "reflectance_percent": {"450 nm": 26, "550 nm": 25, "633 nm": 26, "650 nm": 26}, "permittivity_at_633_nm": {"ε1": 4.2, "ε2": 5.6}, "interband_ε2": {"0.5 eV": 5.1, "0.75 eV": 1.5, "1 eV": 2.1, "1.25 eV": 4.6, "1.5 eV": 5.7, "2 eV": 5.4, "3 eV": 5.5, "5 eV": 7.6}, "colour_CIELAB": {"L*": 57, "a*": 1, "b*": -1, "C*": 1}, "sunlight_absorbed_by_an_opaque_piece_percent": 67, "daylight_through_a_10_nm_film_percent": 58, "width_of_hyperbolic_range_eV": 0.0, "absorption_of_a_small_sphere_in_water_um2_per_um3": {"400 to 700 nm": 14, "700 to 1350 nm": 13}, "mean_interband_ε2_from_800_to_2500_nm": 3.4}, "structure": {"cell": {"a": 4.541, "b": 6.365, "c": 13.533}, "sites": [["Ac", "2a", 0, 0, 0], ["Ac", "4i", 0, 0, 0.3396], ["Ge", "2d", 0.5, 0, 0.5], ["Se", "4j", 0.5, 0, 0.1675]], "relaxed_in": "r²SCAN+rVV10", "starting_structure": "a calculated one from the Alexandria database"}, "ground_state": {"method": "r²SCAN+rVV10", "program": "dft", "energy_above_hull_meV_per_atom": 0, "magnetic_order": "none"}, "notes_on_the_results": {"notes": ["The free electrons' plasma energy is 3.47 eV (3.4 along a, 3.6 along b and 3.4 along c). The mean ε₁ first rises through zero at 1.04 eV, but with an ε₂ of 3.6 that is too damped to count as a plasmon. With such a loss a zero counts only if its width is under a fifth of its energy, and this one's width is 0.28 eV, which depends on the assumed damping. The lowest zero that is sharp, or has little loss, is the plasmon at 11.91 eV.", "Up to 8 eV, the mean ε₂ of the transitions between bands has a local peak of 7.8 at 5.5 eV. It is already over 1 at 0.3 eV, the lowest energy that is looked at, so no onset is given. A clear window, in which it stays under 1 just above the plasmon, is looked for only where the plasmon lies under 5 eV.", "At 633 nm, depending on the polarisation, it reflects 24% along a, 27% along b and 26% along c, a contrast of 3 points.", "Between 0.5 and 5 eV, a small sphere of it in water absorbs with its most prominent peak at 0.94 eV, where its cross-section for each volume is 30 μm² per μm³ and ε is −3.8 + 2.8i for the polarisation that absorbs most. By 5 eV that cross-section has risen further, to 38. The sphere's plasmon needs ε₁ near −3.5 and a small ε₂.", "From 6.63 eV to 6.78 eV, ε₁ is negative for one polarisation and positive for another, and that is the widest of several such stretches. But to count as hyperbolic it has to be larger in size than ε₂ in both, and no such range is 0.05 eV wide. Within that stretch it comes nearest at 6.70 eV, where ε is −0.26 + 6.6i along a, 0.15 + 8.3i along b and 0.21 + 6.4i along c."]}, "run_times": {"this_property": ["r²SCAN+rVV10 single point with independent-particle optics (6 atoms, 320 k-points, 89 empty bands, k·p interpolation between the k-points): 38 min on 4 vCPUs (Intel Xeon)."]}}